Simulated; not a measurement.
{"formula": "Na2Si2S5", "space_group": "Cmcm", "property": "infrared spectrum", "method": {"name": "r²SCAN, from the harmonic vibrations at Γ and the Born charges", "program": "dft", "known_error": "In our tests of r²SCAN on 200 measured infrared and Raman lines of 41 crystals, half of the frequencies were within 1.6% and nine in ten within 7%, soft ones worst, but no intensity was compared with a measurement."}, "notes": ["By symmetry, the optical modes are 16Ag + 15B1g + 10B2g + 13B3g, seen in Raman spectra alone; 13B1u + 16B2u + 13B3u, seen in infrared spectra alone; and 9Au, seen in neither.", "Only a few kinds of bond are examined in naming a mode's motion, so it may also stretch others.", "The lines are at their harmonic, transverse frequencies. Stability away from Γ wasn't calculated. Intensities are areas, averaged over directions and for a mole of the formula as it's written. A relative one has the largest as 100, and is null where symmetry forbids the line. Brackets give the direction of the field that is absorbed. Only the main shares of the kinetic energy are given.", "The remaining notes are on the crystal's structure and ground state.", "The gap in r²SCAN is typically 20 to 30% too narrow, by our tests."], "caution": "Some of these results are doubtful; see the notes after them.", "values": {"infrared_active_lines": 42, "strongest_line_cm-1": 519, "its_intensity_km_per_mol": 421, "total_intensity_km_per_mol": 2506, "highest_polar_longitudinal_frequency_cm-1": 619, "lines": [{"frequency_cm-1": 27, "symmetry": "B1g", "relative_intensity": null, "raman_active": true, "kinetic_energy": "S 62%, Na 25%"}, {"frequency_cm-1": 37, "symmetry": "B1u (∥ c)", "relative_intensity": 1, "raman_active": false, "kinetic_energy": "S 57%, Na 32%", "motion": "turns Si₄S₁₀ groups"}, {"frequency_cm-1": 45, "symmetry": "B2g", "relative_intensity": null, "raman_active": true, "kinetic_energy": "S 64%, Na 23%", "motion": "turns Si₄S₁₀ groups"}, {"frequency_cm-1": 46, "symmetry": "B3g", "relative_intensity": null, "raman_active": true, "kinetic_energy": "S 62%, Si 21%, Na 17%"}, {"frequency_cm-1": 55, "symmetry": "Ag", "relative_intensity": null, "raman_active": true, "kinetic_energy": "S 61%, Si 24%, Na 15%", "motion": "shifts Si₄S₁₀ groups"}, {"frequency_cm-1": 58, "symmetry": "B1g", "relative_intensity": null, "raman_active": true, "kinetic_energy": "S 54%, Na 32%"}, {"frequency_cm-1": 59, "symmetry": "Au", "relative_intensity": null, "raman_active": false, "kinetic_energy": "Na 46%, S 45%"}, {"frequency_cm-1": 63, "symmetry": "B3u (∥ a)", "relative_intensity": 11, "raman_active": false, "kinetic_energy": "Na 71%, S 26%"}, {"frequency_cm-1": 65, "symmetry": "B1g", "relative_intensity": null, "raman_active": true, "kinetic_energy": "Na 71%, S 20%"}, {"frequency_cm-1": 72, "symmetry": "B3g", "relative_intensity": null, "raman_active": true, "kinetic_energy": "S 80%, Si 17%"}, {"frequency_cm-1": 74, "symmetry": "B2g", "relative_intensity": null, "raman_active": true, "kinetic_energy": "Na 99%"}, {"frequency_cm-1": 79, "symmetry": "B2u (∥ b)", "relative_intensity": 8, "raman_active": false, "kinetic_energy": "Na 92%"}, {"frequency_cm-1": 80, "symmetry": "B3u (∥ a)", "relative_intensity": 10, "raman_active": false, "kinetic_energy": "Na 47%, S 43%"}, {"frequency_cm-1": 80, "symmetry": "Ag", "relative_intensity": null, "raman_active": true, "kinetic_energy": "Na 84%"}, {"frequency_cm-1": 81, "symmetry": "Au", "relative_intensity": null, "raman_active": false, "kinetic_energy": "Na 50%, S 43%"}, {"frequency_cm-1": 84, "symmetry": "B1u (∥ c)", "relative_intensity": 22, "raman_active": false, "kinetic_energy": "Na 71%, S 23%"}, {"frequency_cm-1": 88, "symmetry": "Au", "relative_intensity": null, "raman_active": false, "kinetic_energy": "Na 79%, S 19%"}, {"frequency_cm-1": 88, "symmetry": "B3g", "relative_intensity": null, "raman_active": true, "kinetic_energy": "Na 72%, S 27%"}, {"frequency_cm-1": 93, "symmetry": "B3u (∥ a)", "relative_intensity": 4, "raman_active": false, "kinetic_energy": "S 48%, Na 45%"}, {"frequency_cm-1": 98, "symmetry": "B2g", "relative_intensity": null, "raman_active": true, "kinetic_energy": "S 69%, Na 31%", "motion": "bends Si₄S₁₀ groups"}, {"frequency_cm-1": 99, "symmetry": "B1u (∥ c)", "relative_intensity": 0, "raman_active": false, "kinetic_energy": "S 67%, Na 32%", "motion": "bends Si₄S₁₀ groups"}, {"frequency_cm-1": 100, "symmetry": "B2u (∥ b)", "relative_intensity": 19, "raman_active": false, "kinetic_energy": "Na 66%, S 29%"}, {"frequency_cm-1": 101, "symmetry": "Ag", "relative_intensity": null, "raman_active": true, "kinetic_energy": "Na 74%, S 24%"}, {"frequency_cm-1": 109, "symmetry": "B1g", "relative_intensity": null, "raman_active": true, "kinetic_energy": "S 49%, Na 49%"}, {"frequency_cm-1": 109, "symmetry": "B2g", "relative_intensity": null, "raman_active": true, "kinetic_energy": "Na 68%, S 28%"}, {"frequency_cm-1": 114, "symmetry": "B1g", "relative_intensity": null, "raman_active": true, "kinetic_energy": "Na 70%, S 27%"}, {"frequency_cm-1": 116, "symmetry": "B1u (∥ c)", "relative_intensity": 0, "raman_active": false, "kinetic_energy": "Na 64%, S 34%"}, {"frequency_cm-1": 119, "symmetry": "B3g", "relative_intensity": null, "raman_active": true, "kinetic_energy": "Na 80%, S 17%"}, {"frequency_cm-1": 122, "symmetry": "B3u (∥ a)", "relative_intensity": 11, "raman_active": false, "kinetic_energy": "Na 63%, S 36%"}, {"frequency_cm-1": 127, "symmetry": "B2u (∥ b)", "relative_intensity": 3, "raman_active": false, "kinetic_energy": "Na 58%, S 37%"}, {"frequency_cm-1": 127, "symmetry": "B3g", "relative_intensity": null, "raman_active": true, "kinetic_energy": "S 76%", "motion": "bends Si₄S₁₀ groups"}, {"frequency_cm-1": 131, "symmetry": "Au", "relative_intensity": null, "raman_active": false, "kinetic_energy": "S 87%", "motion": "bends Si₄S₁₀ groups"}, {"frequency_cm-1": 136, "symmetry": "B1u (∥ c)", "relative_intensity": 0, "raman_active": false, "kinetic_energy": "S 54%, Na 37%"}, {"frequency_cm-1": 137, "symmetry": "B3u (∥ a)", "relative_intensity": 1, "raman_active": false, "kinetic_energy": "S 65%, Na 29%", "motion": "bends Si₄S₁₀ groups"}, {"frequency_cm-1": 138, "symmetry": "Ag", "relative_intensity": null, "raman_active": true, "kinetic_energy": "Na 93%"}, {"frequency_cm-1": 138, "symmetry": "B2g", "relative_intensity": null, "raman_active": true, "kinetic_energy": "S 61%, Na 31%"}, {"frequency_cm-1": 140, "symmetry": "B1g", "relative_intensity": null, "raman_active": true, "kinetic_energy": "Na 55%, S 39%"}, {"frequency_cm-1": 144, "symmetry": "B2u (∥ b)", "relative_intensity": 0, "raman_active": false, "kinetic_energy": "Na 79%, S 20%"}, {"frequency_cm-1": 149, "symmetry": "B1g", "relative_intensity": null, "raman_active": true, "kinetic_energy": "Na 51%, S 46%"}, {"frequency_cm-1": 153, "symmetry": "Ag", "relative_intensity": null, "raman_active": true, "kinetic_energy": "S 69%, Si 18%", "motion": "bends Si₄S₁₀ groups"}, {"frequency_cm-1": 156, "symmetry": "B2g", "relative_intensity": null, "raman_active": true, "kinetic_energy": "S 62%, Si 25%", "motion": "bends Si₄S₁₀ groups"}, {"frequency_cm-1": 156, "symmetry": "Au", "relative_intensity": null, "raman_active": false, "kinetic_energy": "S 65%, Si 25%", "motion": "bends Si₄S₁₀ groups"}, {"frequency_cm-1": 160, "symmetry": "B2u (∥ b)", "relative_intensity": 0, "raman_active": false, "kinetic_energy": "S 58%, Si 22%, Na 21%", "motion": "bends Si₄S₁₀ groups"}, {"frequency_cm-1": 160, "symmetry": "Ag", "relative_intensity": null, "raman_active": true, "kinetic_energy": "S 88%", "motion": "bends Si₄S₁₀ groups"}, {"frequency_cm-1": 164, "symmetry": "B2u (∥ b)", "relative_intensity": 8, "raman_active": false, "kinetic_energy": "S 73%, Na 22%", "motion": "bends Si₄S₁₀ groups"}, {"frequency_cm-1": 168, "symmetry": "B3g", "relative_intensity": null, "raman_active": true, "kinetic_energy": "S 87%", "motion": "bends Si₄S₁₀ groups"}, {"frequency_cm-1": 175, "symmetry": "B3u (∥ a)", "relative_intensity": 17, "raman_active": false, "kinetic_energy": "S 76%, Na 23%", "motion": "bends Si₄S₁₀ groups"}, {"frequency_cm-1": 177, "symmetry": "B1g", "relative_intensity": null, "raman_active": true, "kinetic_energy": "S 63%, Na 35%", "motion": "bends Si₄S₁₀ groups"}, {"frequency_cm-1": 178, "symmetry": "B1u (∥ c)", "relative_intensity": 3, "raman_active": false, "kinetic_energy": "S 71%", "motion": "bends Si₄S₁₀ groups"}, {"frequency_cm-1": 182, "symmetry": "Au", "relative_intensity": null, "raman_active": false, "kinetic_energy": "S 87%", "motion": "bends Si₄S₁₀ groups"}, {"frequency_cm-1": 188, "symmetry": "Ag", "relative_intensity": null, "raman_active": true, "kinetic_energy": "S 82%", "motion": "bends Si₄S₁₀ groups"}, {"frequency_cm-1": 189, "symmetry": "B2u (∥ b)", "relative_intensity": 9, "raman_active": false, "kinetic_energy": "S 69%, Na 30%", "motion": "bends Si₄S₁₀ groups"}, {"frequency_cm-1": 199, "symmetry": "Ag", "relative_intensity": null, "raman_active": true, "kinetic_energy": "S 82%, Si 16%", "motion": "bends Si₄S₁₀ groups"}, {"frequency_cm-1": 199, "symmetry": "B2g", "relative_intensity": null, "raman_active": true, "kinetic_energy": "S 65%, Na 22%", "motion": "bends Si₄S₁₀ groups"}, {"frequency_cm-1": 202, "symmetry": "B3g", "relative_intensity": null, "raman_active": true, "kinetic_energy": "S 77%", "motion": "bends Si₄S₁₀ groups"}, {"frequency_cm-1": 203, "symmetry": "B2u (∥ b)", "relative_intensity": 3, "raman_active": false, "kinetic_energy": "S 73%, Si 16%", "motion": "bends Si₄S₁₀ groups"}, {"frequency_cm-1": 210, "symmetry": "B3u (∥ a)", "relative_intensity": 0, "raman_active": false, "kinetic_energy": "S 73%, Si 24%", "motion": "bends Si₄S₁₀ groups"}, {"frequency_cm-1": 211, "symmetry": "B1u (∥ c)", "relative_intensity": 5, "raman_active": false, "kinetic_energy": "S 65%, Na 18%, Si 18%", "motion": "bends Si₄S₁₀ groups"}, {"frequency_cm-1": 211, "symmetry": "B1g", "relative_intensity": null, "raman_active": true, "kinetic_energy": "S 73%, Si 21%", "motion": "bends Si₄S₁₀ groups"}, {"frequency_cm-1": 222, "symmetry": "B3g", "relative_intensity": null, "raman_active": true, "kinetic_energy": "S 74%, Si 25%", "motion": "bends Si₄S₁₀ groups"}, {"frequency_cm-1": 223, "symmetry": "B1g", "relative_intensity": null, "raman_active": true, "kinetic_energy": "S 66%, Si 30%", "motion": "bends Si₄S₁₀ groups"}, {"frequency_cm-1": 224, "symmetry": "B3u (∥ a)", "relative_intensity": 0, "raman_active": false, "kinetic_energy": "S 68%, Si 31%", "motion": "bends Si₄S₁₀ groups"}, {"frequency_cm-1": 224, "symmetry": "Au", "relative_intensity": null, "raman_active": false, "kinetic_energy": "S 73%, Si 27%", "motion": "bends Si₄S₁₀ groups"}, {"frequency_cm-1": 225, "symmetry": "B1u (∥ c)", "relative_intensity": 8, "raman_active": false, "kinetic_energy": "S 71%", "motion": "bends Si₄S₁₀ groups"}, {"frequency_cm-1": 229, "symmetry": "B2g", "relative_intensity": null, "raman_active": true, "kinetic_energy": "S 70%, Si 17%", "motion": "bends Si₄S₁₀ groups"}, {"frequency_cm-1": 242, "symmetry": "B1u (∥ c)", "relative_intensity": 5, "raman_active": false, "kinetic_energy": "S 76%, Si 22%", "motion": "bends Si₄S₁₀ groups"}, {"frequency_cm-1": 244, "symmetry": "B3g", "relative_intensity": null, "raman_active": true, "kinetic_energy": "S 79%, Si 20%", "motion": "bends Si₄S₁₀ groups"}, {"frequency_cm-1": 247, "symmetry": "B3u (∥ a)", "relative_intensity": 2, "raman_active": false, "kinetic_energy": "S 81%, Si 19%", "motion": "bends Si₄S₁₀ groups"}, {"frequency_cm-1": 250, "symmetry": "B1g", "relative_intensity": null, "raman_active": true, "kinetic_energy": "S 80%, Si 19%", "motion": "bends Si₄S₁₀ groups"}, {"frequency_cm-1": 251, "symmetry": "B2u (∥ b)", "relative_intensity": 3, "raman_active": false, "kinetic_energy": "S 76%, Si 23%", "motion": "bends Si₄S₁₀ groups"}, {"frequency_cm-1": 253, "symmetry": "Ag", "relative_intensity": null, "raman_active": true, "kinetic_energy": "S 76%, Si 23%", "motion": "bends Si₄S₁₀ groups"}, {"frequency_cm-1": 267, "symmetry": "Ag", "relative_intensity": null, "raman_active": true, "kinetic_energy": "S 68%, Si 32%", "motion": "bends Si₄S₁₀ groups"}, {"frequency_cm-1": 271, "symmetry": "B2u (∥ b)", "relative_intensity": 0, "raman_active": false, "kinetic_energy": "S 66%, Si 31%", "motion": "bends Si₄S₁₀ groups"}, {"frequency_cm-1": 370, "symmetry": "B2u (∥ b)", "relative_intensity": 0, "raman_active": false, "kinetic_energy": "S 99%", "motion": "stretches Si–S symmetrically"}, {"frequency_cm-1": 370, "symmetry": "Ag", "relative_intensity": null, "raman_active": true, "kinetic_energy": "S 99%", "motion": "stretches Si–S symmetrically"}, {"frequency_cm-1": 386, "symmetry": "B1u (∥ c)", "relative_intensity": 3, "raman_active": false, "kinetic_energy": "S 94%", "motion": "stretches Si–S"}, {"frequency_cm-1": 387, "symmetry": "B3g", "relative_intensity": null, "raman_active": true, "kinetic_energy": "S 95%", "motion": "stretches Si–S"}, {"frequency_cm-1": 388, "symmetry": "B3u (∥ a)", "relative_intensity": 0, "raman_active": false, "kinetic_energy": "S 95%", "motion": "stretches Si–S"}, {"frequency_cm-1": 388, "symmetry": "B2u (∥ b)", "relative_intensity": 0, "raman_active": false, "kinetic_energy": "S 97%", "motion": "stretches Si–S"}, {"frequency_cm-1": 390, "symmetry": "Ag", "relative_intensity": null, "raman_active": true, "kinetic_energy": "S 97%", "motion": "stretches Si–S"}, {"frequency_cm-1": 392, "symmetry": "B1g", "relative_intensity": null, "raman_active": true, "kinetic_energy": "S 95%", "motion": "stretches Si–S"}, {"frequency_cm-1": 453, "symmetry": "B2g", "relative_intensity": null, "raman_active": true, "kinetic_energy": "S 52%, Si 48%", "motion": "stretches Si–S antisymmetrically"}, {"frequency_cm-1": 454, "symmetry": "Au", "relative_intensity": null, "raman_active": false, "kinetic_energy": "S 52%, Si 48%", "motion": "stretches Si–S antisymmetrically"}, {"frequency_cm-1": 464, "symmetry": "B1u (∥ c)", "relative_intensity": 3, "raman_active": false, "kinetic_energy": "S 51%, Si 49%", "motion": "stretches Si–S antisymmetrically"}, {"frequency_cm-1": 464, "symmetry": "B3g", "relative_intensity": null, "raman_active": true, "kinetic_energy": "S 51%, Si 49%", "motion": "stretches Si–S antisymmetrically"}, {"frequency_cm-1": 469, "symmetry": "B1g", "relative_intensity": null, "raman_active": true, "kinetic_energy": "S 50%, Si 50%", "motion": "stretches Si–S antisymmetrically"}, {"frequency_cm-1": 471, "symmetry": "B3u (∥ a)", "relative_intensity": 3, "raman_active": false, "kinetic_energy": "S 51%, Si 49%", "motion": "stretches Si–S antisymmetrically"}, {"frequency_cm-1": 519, "symmetry": "B1u (∥ c)", "relative_intensity": 100, "raman_active": false, "kinetic_energy": "Si 61%, S 39%", "motion": "stretches Si–S"}, {"frequency_cm-1": 527, "symmetry": "B1g", "relative_intensity": null, "raman_active": true, "kinetic_energy": "Si 63%, S 37%", "motion": "stretches Si–S"}, {"frequency_cm-1": 530, "symmetry": "Ag", "relative_intensity": null, "raman_active": true, "kinetic_energy": "Si 65%, S 35%", "motion": "stretches Si–S"}, {"frequency_cm-1": 532, "symmetry": "B2g", "relative_intensity": null, "raman_active": true, "kinetic_energy": "Si 70%, S 29%", "motion": "stretches Si–S"}, {"frequency_cm-1": 534, "symmetry": "B2u (∥ b)", "relative_intensity": 92, "raman_active": false, "kinetic_energy": "Si 65%, S 35%", "motion": "stretches Si–S"}, {"frequency_cm-1": 534, "symmetry": "Au", "relative_intensity": null, "raman_active": false, "kinetic_energy": "Si 71%, S 29%", "motion": "stretches Si–S"}, {"frequency_cm-1": 535, "symmetry": "B3g", "relative_intensity": null, "raman_active": true, "kinetic_energy": "Si 62%, S 38%", "motion": "stretches Si–S"}, {"frequency_cm-1": 537, "symmetry": "B3u (∥ a)", "relative_intensity": 67, "raman_active": false, "kinetic_energy": "Si 62%, S 38%", "motion": "stretches Si–S"}, {"frequency_cm-1": 546, "symmetry": "Ag", "relative_intensity": null, "raman_active": true, "kinetic_energy": "Si 71%, S 29%", "motion": "stretches Si–S"}, {"frequency_cm-1": 558, "symmetry": "B2u (∥ b)", "relative_intensity": 6, "raman_active": false, "kinetic_energy": "Si 71%, S 29%", "motion": "stretches Si–S"}, {"frequency_cm-1": 579, "symmetry": "B1u (∥ c)", "relative_intensity": 62, "raman_active": false, "kinetic_energy": "Si 62%, S 38%", "motion": "stretches Si–S"}, {"frequency_cm-1": 583, "symmetry": "B3g", "relative_intensity": null, "raman_active": true, "kinetic_energy": "Si 62%, S 38%", "motion": "stretches Si–S"}, {"frequency_cm-1": 594, "symmetry": "Ag", "relative_intensity": null, "raman_active": true, "kinetic_energy": "Si 62%, S 38%", "motion": "stretches Si–S"}, {"frequency_cm-1": 602, "symmetry": "B3u (∥ a)", "relative_intensity": 60, "raman_active": false, "kinetic_energy": "Si 61%, S 39%", "motion": "stretches Si–S"}, {"frequency_cm-1": 603, "symmetry": "B2u (∥ b)", "relative_intensity": 42, "raman_active": false, "kinetic_energy": "Si 61%, S 38%", "motion": "stretches Si–S"}, {"frequency_cm-1": 607, "symmetry": "B1g", "relative_intensity": null, "raman_active": true, "kinetic_energy": "Si 61%, S 38%", "motion": "stretches Si–S"}, {"frequency_cm-1": 617, "symmetry": "B2u (∥ b)", "relative_intensity": 0, "raman_active": false, "kinetic_energy": "Si 66%, S 34%", "motion": "stretches Si–S"}, {"frequency_cm-1": 620, "symmetry": "Ag", "relative_intensity": null, "raman_active": true, "kinetic_energy": "Si 66%, S 34%", "motion": "stretches Si–S"}]}, "structure": {"cell": {"a": 12.756, "b": 12.696, "c": 10.43}, "sites": [["Na", "8e", 0.1515, 0, 0], ["Na", "8g", 0.1616, 0.2554, 0.25], ["Si", "8f", 0, 0.2534, 0.5842], ["Si", "8g", 0.1352, 0.5519, 0.25], ["S", "4c", 0, 0.4526, 0.25], ["S", "4c", 0, 0.8453, 0.25], ["S", "8f", 0, 0.1593, 0.0768], ["S", "8g", 0.2331, 0.9599, 0.25], ["S", "16h", 0.1396, 0.3494, 0.5819]], "relaxed_in": "r²SCAN", "starting_structure": "a measured one from the Crystallography Open Database"}, "ground_state": {"method": "r²SCAN", "program": "dft", "energy_above_hull_meV_per_atom": 0, "magnetic_order": "none"}, "notes_on_the_results": {"notes": ["The second strongest line, at 534 cm⁻¹, is 92% as strong as the strongest, so a small error could make them change places.", "The Born charges, as means over directions and each element's atoms, are 1.26 for Na, 2.26 for Si and −1.41 for S. A line's dipole needn't follow from the mean Born charges, since their principal values run from 1.01 to 1.53 for Na and from −2.39 to −0.63 for S."]}, "run_times": {"this_property": ["r²SCAN DFPT Γ-point phonons, permittivity and Born charges with their ground state (36 atoms, 16 k-points, further k-points of its own for the field's response): 2.5 min on 16 vCPUs (AMD EPYC)."]}}